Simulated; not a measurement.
{"formula": "Ta2Co21B6", "space_group": "Fm-3m", "property": "relaxed structure and formation energy", "method": {"name": "r²SCAN", "program": "dft", "known_error": "On magnetic metals in our tests, it missed measured formation enthalpies by 0.08 eV per atom and volumes by 2% on average. Its competing phases and elements may have used one too. Put on one zero, their energies agreed within 0.13 meV per atom in nine of ten, but about one magnetic run in fifty ended in another state."}, "notes": ["A learned potential took the relaxation's first steps, and DFT finished it. No distortion of lower symmetry was looked for, except any that an order of spins or orbitals brings, so the crystal may be unstable against one.", "The values with spin–orbit coupling rest on a further run, with no atom moved and the spins started along c. All the others leave it out.", "The hull is built from a list of measured and predicted phases of these elements, in the same method. Most of those were relaxed by a learned potential and then loosely by DFT, which in a few left the potential's cell as it was.", "In our tests the cohesive energies of 22 transition metals missed by 0.4 eV per atom on average, and a compound carries its elements' errors in proportion.", "The states at the Fermi level are averaged over about 0.1 eV.", "A label such as Co1 counts that element's sites, in the structure's order.", "The formation energy is relative to bcc Ta, ferromagnetic fcc Co (lower in r²SCAN than its usual form) and α-rhombohedral B.", "Our list of phases has no other structure of this formula, so none was compared.", "r²SCAN puts the magnetic metals Cr, Fe and Co too low in energy beside many of their compounds, so one that has been made can seem unstable, most of all where that element is among its competing phases. In our tests, the formation energies of CoSb, Co₂P, Zr₂Co, HfCo₂, FeGe, FeSi and Cr₃Si lay about 0.1 to 0.2 eV per atom above measured ones, but those of Pt's alloys with Cr or Fe (CrPt₃, FePt, FePt₃ and Fe₃Pt) lay about as far below.", "r²SCAN can give a metal moments that are too large, or that the real one lacks, and can choose the wrong order."], "structure": {"cell": {"a": 10.45}, "sites": [["Ta", "8c", 0.25, 0.25, 0.25], ["Co", "4a", 0, 0, 0], ["Co", "32f", 0.3836, 0.3836, 0.3836], ["Co", "48h", 0, 0.1714, 0.1714], ["B", "24e", 0.2745, 0, 0]], "relaxed_in": "r²SCAN", "before_relaxation": {"source": "a calculated one from the Materials Project", "space_group": "Fm-3m", "cell": {"a": 10.497}, "sites": [["Ta", "8c", 0.25, 0.25, 0.25], ["Co", "4a", 0, 0, 0], ["Co", "32f", 0.3834, 0.3834, 0.3834], ["Co", "48h", 0, 0.169, 0.169], ["B", "24e", 0.2747, 0, 0]]}}, "values": {"formation_energy_eV_per_atom": -0.203, "energy_above_hull_meV_per_atom": 10, "cohesive_energy_eV_per_atom": 5.46, "band_gap_eV": 0.0, "states_at_fermi_level_per_eV_per_atom": 0.72, "unenhanced_sommerfeld_coefficient_mJ_per_K2_per_mol_of_atoms": 1.7, "density_g_per_cm3": 9.69, "volume_Å3_per_atom": 9.84, "magnetic_order": "ferromagnetic", "kind_of_order_is_decided_in_this_method": true, "net_moment_μB_per_formula_unit": 24.85, "formation_energy_with_spin_orbit_eV_per_atom": -0.204, "band_gap_with_spin_orbit_eV": 0.0, "states_at_fermi_level_with_spin_orbit_per_eV_per_atom": 0.72, "dimensions_of_bonding": 3, "is_polar": false, "nearest_neighbours_Å": {"Co–B": 2.06, "Co–Co": 2.32, "Ta–Co": 2.42}, "neighbours": {"Ta": "16 Co (4 at 2.42 and 12 at 2.86 Å)", "Co1": "12 Co at 2.53 Å", "Co2": "3 B at 2.06 Å, 1 Ta at 2.42 Å and 9 Co (3 at 2.43 and 6 at 2.59 Å)", "Co3": "2 B at 2.09 Å (152° apart), 10 Co (1 at 2.32, 5 at 2.53 and 4 at 2.59 Å) and 2 Ta at 2.86 Å", "B": "8 Co (4 at 2.06 and 4 at 2.09 Å) [BCo₈ square antiprism]"}, "lowest_mixture_of_other_formulas": [{"formula": "Co", "share_of_atoms": 0.586}, {"formula": "TaCoB2", "space_group": "Pnma", "share_of_atoms": 0.276, "formation_energy_eV_per_atom": -0.63, "structure_is_from": "our own calculations"}, {"formula": "CoB", "space_group": "Pnma", "share_of_atoms": 0.138, "formation_energy_eV_per_atom": -0.287, "structure_is_from": "the Materials Project"}], "energy_above_that_mixture_meV_per_atom": 10}, "notes_on_the_results": {"notes": ["The relaxed crystal is itself among the listed phases, one from the Materials Project, and the Materials Project or the COD lists a sample in its space group."]}, "run_times": {"relaxation_and_ground_state": ["The learned potential PET-OMat, first guess at the structure, which DFT may not use (29 atoms): 16 s on 4 vCPUs (AMD EPYC).", "r²SCAN single point, 8 runs: from 12 s (29 atoms, 3×3×3 k-mesh, spin-polarised) to 3.6 min (58 atoms, 108 k-points, spin-polarised, light settings) on 4 vCPUs (AMD EPYC), summing to 8.7 min.", "r²SCAN relaxation (29 atoms, 5×5×5 k-mesh, spin-polarised, 6 steps): 19 s on 16 vCPUs (AMD EPYC).", "r²SCAN relaxation, 2 runs (29 atoms, 5×5×5 k-mesh, spin-polarised): 33 s (5 steps) and 6.5 min (7 steps) on 4 vCPUs (AMD EPYC).", "r²SCAN single point, with its SCF unconverged, 4 runs (29 atoms, 6×6×6 k-mesh, spin-polarised, light settings): 5.5 to 75 min each on 4 vCPUs, summing to 94 min.", "r²SCAN single point (29 atoms, 6×6×6 k-mesh, spin-polarised, light settings): 1.8 min on 16 vCPUs (AMD EPYC).", "r²SCAN single point, 3 runs (29 atoms, 6×6×6 k-mesh, spin-polarised, light settings): 33 to 97 s each on one H100 GPU, summing to 3.4 min.", "r²SCAN single point (29 atoms, 6×6×6 k-mesh, spin-polarised, light settings): 11 min on 32 vCPUs (AMD EPYC).", "r²SCAN single point with band energies (29 atoms, 7×7×7 k-mesh, bands at 47 k-points, spin-polarised): 1.8 min on 4 vCPUs (Intel Xeon Platinum 8488C).", "r²SCAN single point with density of states (29 atoms, 4×4×4 k-mesh, 8×8×8 k-mesh for the density of states, spin-polarised): 4 s on one H100 GPU.", "r²SCAN+SOC single point with density of states (29 atoms, 4×4×4 k-mesh, 8×8×8 k-mesh for the density of states): 24 min on 16 vCPUs (AMD EPYC).", "Together these used 20 vCPU-hours and 3.4 min of an H100."]}}